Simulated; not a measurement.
{"formula": "La2Pt3AuSn4", "space_group": "P-4m2", "property": "orbital make-up of the electronic states", "method": {"name": "r²SCAN, with Löwdin's projections of the states", "program": "our DFT code", "known_error": "In our tests on 61 crystals, our DFT code and VASP agreed within 0.05 eV on a centre and 1 point on a share nine times in ten, but another choice of orbitals often changes a share by 10 to 60% of itself, and typically moves a centre by 0.1 eV, or by 0.3 for an early metal's d and 0.7 for a metal's p."}, "notes": ["Our DFT code projects the states on free atoms' orbitals, made orthogonal by Löwdin's method, and our own script averages over energy, so counts and shares are approximate.", "A shell's centre is the mean energy of the middle 80% of its filled states, over all its element's atoms, and its marks are the means around their 10% and 90% points. Its count includes its share of the bonds, so a formally empty shell has one too.", "Energies are from the Fermi level, and states are counted down to −12 eV, or −17 for La 5d, Sn 5s and Sn 5p. A shell may have gaps between its marks, so its centre is a mean and needn't be a level. Weight in a distant band can pull a mark far out, and the centre too.", "Densities of states are of both spins, and are converged to about 5%, except beside narrow peaks and in dips. Those at the Fermi level are averaged over about 0.1 eV, so beside a steep edge they take in its tail.", "The rest of the states lies in shells that aren't named, such as most elements' outer s, or in no orbital, as between the atoms. Most metals' empty p shells aren't projected on, so their neighbours' counts and shares take in part of that weight.", "The d shell of La is wide enough to take in part of the neighbours' states, so its weight in the filled states and at the Fermi level can be too high.", "The f shell of La is empty in the free atom, so its count is mixed in from other states, and its weight in the filled states and at the Fermi level depends much on the projection.", "These states are calculated without spin–orbit coupling, which would split Au 5d, Pt 5d and Sn 5p."], "values": {"filled_shells": {"La 5d": {"electrons_per_atom": 2.1, "centre_eV": -2.37, "lower_mark_eV": -7.1, "upper_mark_eV": -0.3}, "La 4f": {"electrons_per_atom": 0.2, "centre_eV": -1.76, "lower_mark_eV": -5.0, "upper_mark_eV": -0.2}, "Pt 5d": {"electrons_per_atom": 9.1, "centre_eV": -3.57, "lower_mark_eV": -5.2, "upper_mark_eV": -1.9}, "Au 5d": {"electrons_per_atom": 9.6, "centre_eV": -5.1, "lower_mark_eV": -6.0, "upper_mark_eV": -3.5}, "Sn 5s": {"electrons_per_atom": 1.4, "centre_eV": -7.95, "lower_mark_eV": -9.9, "upper_mark_eV": -2.5}, "Sn 5p": {"electrons_per_atom": 2.8, "centre_eV": -3.39, "lower_mark_eV": -6.4, "upper_mark_eV": -0.6}}, "states_at_the_fermi_level_per_eV_per_atom": 0.41, "mean_states_per_eV_per_atom_in_ranges_from_the_fermi_level": {"−1.5 to 0 eV": 0.56, "−0.3 to 0 eV": 0.45, "0 to 0.3 eV": 0.41, "0 to 1.5 eV": 0.38}, "shares_at_the_fermi_level_percent": {"La 5d": 32, "Sn 5p": 32, "Pt 5d": 15, "La 4f": 6, "Sn 5s": 4, "Au 5d": 2, "the rest": 9}, "states_at_the_fermi_level_per_eV_per_atom_of_its_element": {"La 5d": 0.65, "La 4f": 0.11, "Pt 5d": 0.21, "Au 5d": 0.092, "Sn 5s": 0.043, "Sn 5p": 0.32}}, "structure": {"cell": {"a": 4.64, "c": 10.711}, "sites": [["La", "2g", 0, 0.5, 0.2437], ["Pt", "1a", 0, 0, 0], ["Pt", "2g", 0, 0.5, 0.6244], ["Au", "1b", 0.5, 0.5, 0], ["Sn", "1c", 0.5, 0.5, 0.5], ["Sn", "1d", 0, 0, 0.5], ["Sn", "2g", 0, 0.5, 0.868]], "relaxed_in": "r²SCAN", "starting_structure": "a calculated one from the Alexandria database"}, "ground_state": {"method": "r²SCAN", "program": "our DFT code", "energy_above_hull_meV_per_atom": 12, "magnetic_order": "none"}, "notes_on_the_results": {"notes": ["Within 1.5 eV of the Fermi level the density of states, per eV and atom and averaged over about 0.1 eV, is highest (0.67) at −1.15 eV. Within 1.5 eV of the Fermi level it is lowest (0.30) at +1.00 eV."]}, "run_times": {"this_property": ["Our DFT code, r²SCAN single point with density of states (10 atoms, 256 k-points, 1,176-point k-mesh for the density of states): 40 s on 16 vCPUs (AMD EPYC)."]}}